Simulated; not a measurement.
{"formula": "ZrTiAl", "space_group": "Cmcm", "property": "plasma frequency and Fermi velocity", "method": {"name": "r²SCAN", "program": "The DFT code and BoltzTraP2 26.3.1", "known_error": "In our tests on 28 metals, its plasma frequencies missed the measured ones by 13% in the median and were mostly too high, most of all in the magnets Fe and FeSn, at 1.7 and 2.6 times the measured."}, "notes": ["BoltzTraP2 interpolated the bands from 3968 irreducible k-points. The sums over the Fermi surface are at 300 K, without spin–orbit coupling, averaged over magnetic domains. The plasma frequency is Drude's, unscreened. All electrons are taken to have one mean free path λ, which isn't calculated. Correlations that make electrons heavier are left out.", "These are the figures of the magnetic order that is given, and can change much with that order."], "caution": "The crystal's structure or ground state is in some doubt; see the notes after the results.", "values": {"plasma_frequency_eV": 2.38, "rms_fermi_velocity_1e5_m_per_s": 2.67, "resistivity_times_mean_free_path_1e-16_ohm_m2": 25.4, "lowest_plasma_frequency_eV": 2.03, "highest_plasma_frequency_eV": 2.83, "resistivity_times_mean_free_path_along_best_axis_1e-16_ohm_m2": 20.5, "resistivity_times_mean_free_path_along_worst_axis_1e-16_ohm_m2": 31.0}, "structure": {"cell": {"a": 3.174, "b": 14.792, "c": 4.766}, "sites": [["Zr", "4c", 0, 0.0686, 0.25], ["Ti", "4c", 0, 0.7344, 0.25], ["Al", "4c", 0, 0.3874, 0.25]], "relaxed_in": "r²SCAN", "starting_structure": "a calculated one from the Alexandria database"}, "ground_state": {"method": "r²SCAN", "program": "dft", "energy_above_hull_meV_per_atom": 43, "magnetic_order": "antiferromagnetic"}, "notes_on_the_results": {"notes": ["The plasma frequency is 2.83 eV along a, 2.18 along c and 2.03 along b, with a root mean square of 2.38. On their own k-mesh, these sums have 0.57 states per eV and atom at the Fermi level.", "The resistivity times λ is 20.5 × 10⁻¹⁶ Ω m² along a, 26.8 along c and 31.0 along b, with a harmonic mean of 25.4.", "The remaining notes are on the crystal's structure and ground state.", "Another structure of this formula, one from Alexandria in space group P6_3/mmc, lies 8 meV per atom below the crystal.", "Only some starts reach its moments, and DFT often gives such a metal moments that the real one lacks, so this one's may not be real.", "In its magnetic order, a distortion strains the crystal by up to 0.3%, which is averaged out in the structure that is given."]}, "run_times": {"this_property": ["r²SCAN single point with band energies, 12 runs (12 atoms, 486 k-points, spin-polarised): from 35 s (bands at 320 k-points) to 80 s (bands at 794 k-points) on 16 vCPUs, summing to 12 min.", "BoltzTraP2, band interpolation and Boltzmann transport, 3 runs (12 atoms, 16 bands): from 5 s (170 irreducible k-points) to 13 s (1,348 irreducible k-points) on 4 vCPUs (AMD EPYC), summing to 24 s.", "BoltzTraP2, band interpolation and Boltzmann transport (12 atoms, 16 bands, 3,968 irreducible k-points): 34 s on 32 vCPUs (AMD EPYC).", "Together these used 3.5 vCPU-hours."]}}